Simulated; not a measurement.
{"formula": "BSeF", "space_group": "Pm", "property": "one free layer's structure and bands, and the energy to peel it off the crystal", "method": {"name": "r²SCAN+rVV10, with HSE06 for the gap that is marked so", "program": "dft", "known_error": "In our tests its exfoliation energies lay within the wide scatter of measurements for three crystals and 35% under the one measurement for a fourth, the gaps of 11 monolayers were on average a fifth narrower than tunnelling spectra give on a substrate (which itself narrows them), and the ionisation energies of three dichalcogenides were within 0.15 eV of the usual values on a substrate, so that with the narrow gaps their affinities came out 0.4 to 0.6 eV too large, while wide-gap BN's ionisation energy was 1.5 eV too small. Those tests were all without HSE06."}, "notes": ["The layer's values leave out spin–orbit coupling.", "The shortest contact between the crystal's layers is F–F.", "The layer was relaxed with about 14 Å of vacuum between its images, keeping its symmetry, and wasn't tested for distortions or unstable vibrations. Its cell is converged to about 0.3% by its stress, with any steps made between relaxations in fixed cells.", "The space group and the ground state are the bulk crystal's, as are the sizes of the errors in the later notes, though their warnings about the method hold for the layer too.", "The remaining notes are on the crystal's structure and ground state.", "The gap in r²SCAN+rVV10 is typically 20 to 30% too narrow, by our tests."], "caution": "Some of these results are doubtful; see the notes after them.", "structure": {"free_layer": {"layer_group_in_its_standard_setting": "pm2_1n", "cell": {"a": 3.292, "b": 4.695, "gamma": 90.0}, "columns": ["element", "x", "y", "height_Å"], "atoms": [["B", 0.0, 0.0866, -0.827], ["B", 0.5, 0.5866, 0.827], ["Se", 0.5, 0.3639, -0.983], ["Se", 0.0, 0.8639, 0.983], ["F", 0.0, 0.914, -1.907], ["F", 0.5, 0.414, 1.907]], "relaxed_in": "r²SCAN+rVV10"}, "bulk_crystal": {"cell": {"a": 4.684, "b": 3.29, "c": 6.113, "beta": 103.75}, "sites": [["B", "1a", 0, 0, 0], ["B", "1b", 0.415, 0.5, 0.724], ["Se", "1a", 0.1279, 0, 0.695], ["Se", "1b", 0.7317, 0.5, 0.03], ["F", "1a", 0.2321, 0, 0.1806], ["F", "1b", 0.5364, 0.5, 0.5447]], "relaxed_in": "r²SCAN+rVV10", "starting_structure": "a calculated one from the Alexandria database"}}, "values": {"exfoliation_energy_meV_per_Å2": 13.5, "exfoliation_energy_meV_per_atom": 35, "exfoliation_energy_from_a_better_stacking_meV_per_Å2": 16.0, "layer_band_gap_eV": 3.83, "layer_gap_is_direct": true, "layer_valence_top_at": "Γ", "layer_conduction_bottom_at": "Γ", "layer_band_gap_hse06_eV": 4.46, "layer_ionisation_energy_eV": 6.83, "layer_electron_affinity_eV": 3.0, "layer_magnetic_order": "none", "layer_thickness_between_outermost_nuclei_Å": 3.81, "layer_strain_when_freed_percent": {"least": 0.0, "greatest": 0.2}, "layer_spacing_in_the_crystal_Å": 5.94, "shortest_contact_between_layers_Å": 2.86}, "ground_state": {"method": "r²SCAN+rVV10", "program": "dft", "energy_above_hull_meV_per_atom": 32, "magnetic_order": "none"}, "notes_on_the_results": {"notes": ["By an estimate from runs of rigid layers, the crystal would gain 2.5 meV/Å² by sliding its layers to another stacking.", "Where the edges lie is less sure than the gap, since other valleys may come close.", "In HSE06, by the DFT code, at the same positions and without spin–orbit coupling, the layer's gap is 4.46 eV, direct or nearly so. The crystal's gap in HSE06 is 4.38 eV.", "The remaining notes are on the crystal's structure and ground state.", "The crystal's relaxation moved far from the starting structure."]}, "run_times": {"this_property": ["r²SCAN+rVV10 single point, 10 runs (6 atoms): from 7 s to 12 s (both of those: 175 k-points) on 4 vCPUs (AMD EPYC), summing to 93 s.", "r²SCAN+rVV10 relaxation in a fixed cell, 4 runs (6 atoms, 35 k-points, cell with vacuum): from 9 s to 13 s (both of those: 4 steps) on 4 vCPUs (AMD EPYC), summing to 44 s.", "r²SCAN+rVV10 single point with band energies, 2 runs (6 atoms, 35 k-points, cell with vacuum): 12 s (bands at 16 k-points) and 19 s (bands at 63 k-points) on 4 vCPUs (AMD EPYC).", "HSE06 single point with band energies, 2 runs (6 atoms, bands at 2 k-points): 7 s (48 k-points) and 10 s (24 k-points, cell with vacuum) on 16 vCPUs (AMD EPYC).", "Together these used 16 vCPU-minutes."]}}